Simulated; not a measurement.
{"formula": "BaTm2NiO5", "space_group": "Pnma", "property": "electronic permittivity and Born charges", "method": {"name": "HSE06 perturbation theory, with the ions held, on the structure from r²SCAN+U (U = 2.4 eV on Ni), in its magnetic order", "program": "our DFT code", "known_error": "In our tests of HSE06 on 15 magnetic insulators, beside four in which it gave no value or didn't finish, the electronic permittivity was typically 6% from the measured one, and no crystal's mean error was much over 10%, except in two compounds of Eu, whose values were 20 and 51% too high, but no tested crystal had 4f in the core."}, "notes": ["The indices and the reflectance, at normal incidence, hold well below the gap and above the vibrations, and the polarisability is by Clausius and Mossotti's relation. A single permittivity is a mean over directions, and the single index and the reflectance follow from the mean electronic permittivity. The principal indices are listed lowest first, and the birefringence is their spread.", "Tensors have x along a and y in the plane of a and b, and a Born tensor is that of the atom at its site's listed position, with a row for each direction of the field. An element's sites are numbered in the structure's order.", "The structure's stability wasn't tested in HSE06.", "The remaining notes are on the crystal's structure and ground state.", "Tm is calculated as trivalent, with its 4f electrons held in the core, so their moment and levels are left out. Its PAW file is pslibrary's, regenerated with an added f projector that was set by agreement with VASP.", "Tm's empty 4f level may really lie below the conduction band, and narrow the gap.", "In our tests on oxides of divalent Mn or Ni, the gap in r²SCAN with a U was mostly too narrow, by up to 1.8 eV.", "r²SCAN+U can choose the wrong magnetic order, or give one to a crystal that really has none."], "structure": {"cell": {"a": 12.132, "b": 5.626, "c": 6.92}, "sites": [["Ba", "4c", 0.096, 0.25, 0.078], ["Tm", "4c", 0.208, 0.25, 0.6242], ["Tm", "4c", 0.4259, 0.25, 0.9011], ["Ni", "4c", 0.343, 0.25, 0.3051], ["O", "4c", 0.3955, 0.25, 0.5774], ["O", "8d", 0.0648, 0.5026, 0.6685], ["O", "8d", 0.2251, 0.5004, 0.3658]], "relaxed_in": "r²SCAN+U (U = 2.4 eV on Ni)", "starting_structure": "a measured one from the Crystallography Open Database"}, "values": {"electronic_permittivity": 4.13, "refractive_index": 2.03, "principal_refractive_indices": [2.022, 2.028, 2.043], "birefringence": 0.021, "reflectance_below_the_gap": 0.116, "electronic_polarisability_Å3_per_formula_unit": 14.4, "electronic_permittivity_tensor": [[4.17, 0, 0], [0, 4.11, 0], [0, 0, 4.09]], "born_charges_e": [{"site": "Ba", "mean": 2.8, "tensor": [[2.97, 0, 0.1], [0, 2.89, 0], [0.04, 0, 2.55]]}, {"site": "Tm1", "mean": 3.67, "tensor": [[3.53, 0, -0.24], [0, 3.71, 0], [-0.24, 0, 3.76]]}, {"site": "Tm2", "mean": 3.87, "tensor": [[4.02, 0, -0.11], [0, 3.66, 0], [0.02, 0, 3.92]]}, {"site": "Ni", "mean": 1.8, "tensor": [[1.83, 0, -0.34], [0, 2.13, 0], [-0.37, 0, 1.44]]}, {"site": "O1", "mean": -2.47, "tensor": [[-2.57, 0, 0.01], [0, -2.11, 0], [-0.03, 0, -2.72]]}, {"site": "O2", "mean": -2.41, "tensor": [[-2.57, -0.25, -0.18], [-0.32, -2.55, -0.11], [-0.09, -0.04, -2.1]]}, {"site": "O3", "mean": -2.43, "tensor": [[-2.32, 0.37, 0.16], [0.36, -2.59, 0.34], [0.19, 0.33, -2.38]]}]}, "ground_state": {"method": "r²SCAN+U", "program": "our DFT code", "energy_above_hull_meV_per_atom": 0, "magnetic_order_without_4f_moments": "antiferromagnetic"}, "run_times": {"this_property": ["Our DFT code, HSE06 single point (36 atoms, 12 k-points, spin-polarised): 10 min on 16 vCPUs (Intel Xeon).", "Our DFT code, HSE06 DFPT permittivity and Born charges with their ground state (36 atoms, 12 k-points, spin-polarised): 39 min on 32 vCPUs (Intel Xeon).", "Together these used 23 vCPU-hours."]}}